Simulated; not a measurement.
{"formula": "In3SiF7", "space_group": "Cm", "property": "Seebeck coefficient against doping and temperature", "of": {"carriers": "holes"}, "method": {"name": "Boltzmann equation at a constant relaxation time, on r²SCAN's bands with spin–orbit coupling and without rVV10", "program": "The DFT code and BoltzTraP2 26.3.1", "known_error": "In our only tests with gaps over 1 eV in r²SCAN, on three oxides and TiCoSb, whose gaps reach 2.2 eV, it fell short of all 14 measured coefficients, typically by a third."}, "notes": ["BoltzTraP2 interpolated the bands from 579 k-points that symmetry leaves distinct, and misses further points near the edges by about 1 meV.", "Each mass is that of one parabolic band with as many holes and the same conductivity or Seebeck coefficient.", "While one sign of carrier conducts, the coefficient depends on how the relaxation time changes with energy, and not on its length. The second set of values has scattering in proportion to the density of states, which in doped crystals missed measurements by more, nearly always falling short, and sometimes had the wrong sign.", "The highest power factor is sought among the dopings of 10¹⁷ to 10²¹ per cm³ that give the coefficient the carriers' own sign, and leave the Fermi level within 0.5 eV of the gap.", "Doping only moves the Fermi level in the static crystal's bands, which is crude at 10²¹ per cm³. Phonon drag and polarons are left out, and whether the crystal can be so doped or so heated isn't calculated.", "The remaining notes are on the crystal's structure and ground state.", "The gap of a halide in r²SCAN+rVV10 is typically 25 to 35% too narrow, by our tests."], "caution": "Some of these results are doubtful; see the notes after them.", "values": {"net_doping_per_cm3": [1e+18, 1e+19, 1e+20, 1e+21], "seebeck_coefficient_microvolt_per_K": {"300 K": [644, 446, 248, 66], "600 K": [703, 505, 306, 112], "900 K": [736, 538, 339, 142]}, "seebeck_coefficient_with_scattering_by_density_of_states_microvolt_per_K": {"300 K": [634, 436, 239, 58], "600 K": [691, 493, 294, 98], "900 K": [720, 522, 323, 124]}, "seebeck_coefficient_by_axis_microvolt_per_K": {"best conducting": {"300 K": [644, 445, 247, 66], "600 K": [702, 504, 306, 112], "900 K": [734, 536, 337, 139]}, "second": {"300 K": [645, 447, 249, 66], "600 K": [702, 504, 306, 110], "900 K": [734, 536, 338, 140]}, "third": {"300 K": [653, 454, 257, 81], "600 K": [729, 531, 333, 149], "900 K": [784, 585, 388, 200]}}, "conductivity_over_relaxation_time_1e18_per_ohm_m_s": {"300 K": [0.025, 0.25, 2.5, 23], "600 K": [0.023, 0.23, 2.3, 21], "900 K": [0.021, 0.21, 2.1, 20]}, "conductivity_over_relaxation_time_by_axis_1e18_per_ohm_m_s": {"best conducting": {"300 K": [0.045, 0.45, 4.5, 41], "600 K": [0.042, 0.42, 4.2, 39], "900 K": [0.039, 0.39, 3.8, 35]}, "second": {"300 K": [0.027, 0.27, 2.7, 25], "600 K": [0.025, 0.25, 2.5, 23], "900 K": [0.023, 0.23, 2.3, 21]}, "third": {"300 K": [0.0022, 0.022, 0.22, 2.3], "600 K": [0.0023, 0.023, 0.23, 2.5], "900 K": [0.0025, 0.025, 0.25, 2.7]}}, "fermi_level_below_the_valence_band_top_eV": {"300 K": [-0.14, -0.08, -0.02, 0.1], "600 K": [-0.32, -0.2, -0.08, 0.09], "900 K": [-0.52, -0.34, -0.15, 0.07]}, "conductivity_mass_in_electron_masses": {"300 K": [1.1, 1.1, 1.1, 1.2], "600 K": [1.2, 1.2, 1.2, 1.3], "900 K": [1.3, 1.3, 1.3, 1.4]}, "seebeck_mass_in_electron_masses": {"300 K": [3.2, 3.2, 3.1, 2.3], "600 K": [2.5, 2.5, 2.5, 2.1], "900 K": [2.2, 2.2, 2.2, 1.9]}, "highest_power_factor_over_relaxation_time_1e10_W_per_m_K2_s": {"300 K": 18, "600 K": 32, "900 K": 42}, "doping_at_that_power_factor_per_cm3": {"300 K": 3e+20, "600 K": 5e+20, "900 K": 6e+20}, "seebeck_coefficient_at_that_power_factor_microvolt_per_K": {"300 K": 170, "600 K": 175, "900 K": 181}, "gap_of_these_bands_eV": 2.14}, "structure": {"cell": {"a": 7.763, "b": 7.684, "c": 6.874, "beta": 116.73}, "sites": [["In", "2a", 0, 0, 0], ["In", "4b", 0.0281, 0.2422, 0.5516], ["Si", "2a", 0.5291, 0, 0.1073], ["F", "2a", 0.0543, 0, 0.3566], ["F", "2a", 0.3946, 0, 0.2496], ["F", "2a", 0.6687, 0, 0.9796], ["F", "4b", 0.1719, 0.3427, 0.2835], ["F", "4b", 0.3864, 0.1563, 0.9444]], "relaxed_in": "r²SCAN+rVV10", "starting_structure": "a calculated one from the Alexandria database"}, "ground_state": {"method": "r²SCAN+rVV10", "program": "dft", "energy_above_hull_meV_per_atom": 32, "magnetic_order": "none"}, "notes_on_the_results": {"notes": ["The bands have a gap of 2.14 eV, against a gap of 2.16 eV without spin–orbit coupling.", "Within 0.3 eV of their top, the valence bands have maxima at the zone-boundary point k = (0.5, 0.5, 0) (one valley). Here k is in the reciprocal axes of the conventional cell. Valleys with a barrier of under 15 meV between them count as one.", "The values without an axis are for grains of all orientations side by side. In so low a symmetry the axes are the conductivity's principal ones, which are found anew at each doping and temperature. It can conduct under 5% as well along the third as it does at best, so the coefficient there is of little use."]}, "run_times": {"this_property": ["r²SCAN single point, 2 runs (11 atoms): 8 s (45 k-points) and 19 s (210 k-points) on 4 vCPUs (AMD EPYC).", "r²SCAN single point with band energies (11 atoms, 45 k-points, bands at 110 k-points): 8 s on 16 vCPUs (AMD EPYC).", "r²SCAN single point with band energies, 2 runs (11 atoms, 45 k-points): 14 s (bands at 30 k-points) and 17 s (bands at 50 k-points) on 4 vCPUs (AMD EPYC).", "r²SCAN+SOC single point with band energies, 3 runs (11 atoms, 45 k-points): from 29 s (bands at 64 k-points) to 1.7 min (bands at 293 k-points) on 16 vCPUs, summing to 3.2 min.", "BoltzTraP2, band interpolation and Boltzmann transport (11 atoms, 8 bands, 579 irreducible k-points): 8 s on 4 vCPUs (AMD EPYC).", "BoltzTraP2, band interpolation and search for valleys (11 atoms, 8 bands, 579 irreducible k-points): 4 s on 4 vCPUs (AMD EPYC).", "Together these used 58 vCPU-minutes."]}}